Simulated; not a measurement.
{"formula": "Ta2IrGa3", "space_group": "P6_3/mmc", "property": "orbital make-up of the electronic states", "method": {"name": "r²SCAN, with Löwdin's projections of the states", "program": "our DFT code", "known_error": "In our tests on 61 crystals, our DFT code and VASP agreed within 0.05 eV on a centre and 1 point on a share nine times in ten, but another choice of orbitals often changes a share by 10 to 60% of itself, and typically moves a centre by 0.1 eV, or by 0.3 for an early metal's d and 0.7 for a metal's p."}, "notes": ["Our DFT code projects the states on free atoms' orbitals, made orthogonal by Löwdin's method, and our own script averages over energy, so counts and shares are approximate.", "A shell's centre is the mean energy of the middle 80% of its filled states, over all its element's atoms, and its marks are the means around their 10% and 90% points. Its count includes its share of the bonds, so a formally empty shell has one too.", "Energies are from the Fermi level, and states are counted down to −12 eV, or −17 for Ta 5d, Ga 4s and Ga 4p. A shell may have gaps between its marks, so its centre is a mean and needn't be a level. Weight in a distant band can pull a mark far out, and the centre too.", "Densities of states are of both spins, and are converged to about 5%, except beside narrow peaks and in dips. Those at the Fermi level are averaged over about 0.1 eV, so beside a steep edge they take in its tail.", "The rest of the states lies in shells that aren't named, such as most elements' outer s, or in no orbital, as between the atoms. Most metals' empty p shells aren't projected on, so their neighbours' counts and shares take in part of that weight.", "These states are calculated without spin–orbit coupling, which would split Ir 5d and Ta 5d."], "structure": {"cell": {"a": 5.106, "c": 8.06}, "sites": [["Ta", "4f", "1/3", "2/3", 0.0727], ["Ir", "2a", 0, 0, 0], ["Ga", "6h", 0.828, 0.656, 0.25]], "relaxed_in": "r²SCAN", "starting_structure": "a calculated one from the Alexandria database"}, "values": {"filled_shells": {"Ta 5d": {"electrons_per_atom": 4.0, "centre_eV": -2.25, "lower_mark_eV": -6.0, "upper_mark_eV": -0.4}, "Ir 5d": {"electrons_per_atom": 8.0, "centre_eV": -3.5, "lower_mark_eV": -5.7, "upper_mark_eV": -1.2}, "Ga 4s": {"electrons_per_atom": 0.9, "centre_eV": -8.15, "lower_mark_eV": -11.3, "upper_mark_eV": -3.5}, "Ga 4p": {"electrons_per_atom": 2.3, "centre_eV": -4.67, "lower_mark_eV": -9.4, "upper_mark_eV": -1.4}}, "states_at_the_fermi_level_per_eV_per_atom": 0.42, "mean_states_per_eV_per_atom_in_ranges_from_the_fermi_level": {"−1.5 to 0 eV": 0.59, "−0.3 to 0 eV": 0.5, "0 to 0.3 eV": 0.45, "0 to 1.5 eV": 0.34}, "shares_at_the_fermi_level_percent": {"Ta 5d": 58, "Ir 5d": 25, "Ga 4p": 12, "Ga 4s": 1, "the rest": 4}, "states_at_the_fermi_level_per_eV_per_atom_of_its_element": {"Ta 5d": 0.72, "Ir 5d": 0.62, "Ga 4s": 0.009, "Ga 4p": 0.1}}, "ground_state": {"method": "r²SCAN", "program": "our DFT code", "energy_above_hull_meV_per_atom": 35, "magnetic_order": "none"}, "notes_on_the_results": {"notes": ["Within 1.5 eV of the Fermi level the density of states, per eV and atom and averaged over about 0.1 eV, is highest (0.83) at −0.95 eV. Within 1.5 eV of the Fermi level it is lowest (0.18) at +1.10 eV."]}, "run_times": {"this_property": ["Our DFT code, r²SCAN single point with density of states (12 atoms, 320 k-points, 1,800-point k-mesh for the density of states): 15 s on 16 vCPUs (AMD EPYC)."]}}